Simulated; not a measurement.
{"formula": "Ba2CuAuSb2", "space_group": "P-6m2", "property": "surface energy and work function", "of": {"face": "(0 0 0 1)", "terminations": ["half a plane of Ba, with AuSb at 2.36 Å beneath it as cut", "half a plane of Ba, with CuSb at 2.33 Å beneath it as cut"]}, "method": {"name": "r²SCAN+rVV10 on a slab", "program": "dft", "known_error": "In our r²SCAN tests, work functions were 0.2 eV too low on average and up to 0.7 (37 faces of 16 crystals), and five elements' mean surface energies within 21% of measurement; compounds' are untested."}, "notes": ["The surface stress is rough: in our test on one face of a metal, it went from 0.8 to 1.9 N/m with the mesh and the thickness.", "The cut leaves half of one plane on each side, and a face that ends in a whole plane can have very different values.", "The cut breaks 15.7 Ba–Sb (3.58 to 3.59 Å), 7.9 Ba–Au (3.59 Å) and 7.9 Ba–Cu (3.58 Å) bonds per nm², for the two new faces together.", "The slab's two sides differ, so its energy and stress are their means, and any pair of numbers is in the order of the terminations.", "The slab is bare and stoichiometric. A learned potential (PET-OMat) chose its cut and starting positions, from which r²SCAN+rVV10 relaxed it, with its middle held. A reconstruction may have been missed, and no other thickness was tried.", "The values leave out spin–orbit coupling."], "caution": "Some of these results are doubtful; see the notes after them.", "structure": {"cell": {"a": 4.691, "c": 9.384}, "sites": [["Ba", "2g", 0, 0, 0.2487], ["Cu", "1c", "1/3", "2/3", 0], ["Au", "1f", "2/3", "1/3", 0.5], ["Sb", "1d", "1/3", "2/3", 0.5], ["Sb", "1e", "2/3", "1/3", 0]], "relaxed_in": "r²SCAN+rVV10", "starting_structure": "a calculated one from the Open Quantum Materials Database", "slab": {"atoms": 24, "thickness_A": 18.8, "surface_cell": {"a": 4.69, "b": 8.13, "gamma": 90.0}}}, "values": {"mean_surface_energy_J_per_m2": 0.95, "work_function_eV": [1.64, 1.54], "mean_tensile_surface_stress_averaged_over_directions_N_per_m": 0.2, "outer_atoms_move_out_from_slab_middle_A": [{"Ba": -0.37}, {"Ba": -0.42}]}, "ground_state": {"method": "r²SCAN+rVV10", "program": "dft", "energy_above_hull_meV_per_atom": 11, "magnetic_order": "none"}, "notes_on_the_results": {"notes": ["Those differ slightly, which adds to the error of any difference between the runs, and can by itself fail a check.", "The remaining notes are on the crystal's structure and ground state.", "The crystal's relaxation began in space group P3m1 with 6 atoms in the primitive cell, and ended within 0.03 Å of the higher symmetry of space group P-6m2.", "The ground state's bands, in r²SCAN+rVV10, touch or overlap only slightly, and that functional can close a real gap.", "Spin–orbit coupling takes the ground state's density of states at the Fermi level from 0.05 to 0.02 per eV per atom."]}, "run_times": {"this_property": ["The learned potential PET-OMat, first guess at the structure, which DFT may not use (6 atoms): 9 s on 4 vCPUs (Intel Xeon).", "The learned potential PET-OMat, screening and relaxations of candidate slabs, 3 runs (at most 112 atoms): from 22 s (1 face) to 4.1 min (13 faces) on 16 vCPUs, summing to 5.0 min.", "r²SCAN+rVV10 relaxation in a fixed cell, 2 runs (cell with vacuum): 67 s (24 atoms, 32 k-points, 6 steps) and 2.5 min (42 atoms, 15 k-points, 5 steps) on 16 vCPUs.", "r²SCAN+rVV10 single point, 5 runs: from 21 s (6 atoms, 1,152 k-points) to 2.7 min (24 atoms, 72 k-points, cell with vacuum) on 16 vCPUs, summing to 6.8 min.", "r²SCAN+rVV10 single point with band energies, 2 runs (cell with vacuum): 1.9 min (24 atoms, 72 k-points, bands at 18 k-points) and 2.7 min (42 atoms, 35 k-points, bands at 17 k-points) on 16 vCPUs.", "r²SCAN+rVV10 relaxation in a fixed cell (24 atoms, 40 k-points, cell with vacuum, 4 steps): 6.9 min on 16 vCPUs (AMD EPYC).", "r²SCAN+rVV10 single point (24 atoms, 84 k-points, cell with vacuum): 7.1 min on 16 vCPUs (Intel Xeon).", "Together these used 9.1 vCPU-hours.", "These runs were for 3 cuts of its faces together."]}}